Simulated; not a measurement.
{"formula": "Fr2NaMo3F12", "space_group": "R-3m", "property": "electric field gradients and quadrupole couplings", "method": {"name": "r²SCAN+U (U = 2.7 eV on Mo)", "program": "dft", "known_error": "In our tests on 74 crystals, none a known magnet or with a U, 83 quadrupole couplings lay typically 10% from the measured ones, but small ones can be far off, and in four salts with nearly degenerate d orbitals Fe's Mössbauer splittings were mostly 1.6 to 3 times too large."}, "notes": ["The gradients are for atoms at rest. Vzz is the tensor's principal value of largest size. A coupling is the size of eQVzz/h, for the isotope's tabulated quadrupole moment Q (Stone, IAEA, INDC(NDS)-0833, 2021). A site's number counts its element's sites in the structure's order.", "We haven't compared a gradient at Fr with measurement, so the known error doesn't cover it.", "The gradients are those of the magnetic state, whose order, uneven filling of the orbitals or slight distortion can give a site a gradient or an asymmetry that the structure's symmetry forbids. Where it makes a site's atoms differ, the largest is given. An NQR line leaves out the hyperfine field of that order, which would split it.", "The values leave out spin–orbit coupling.", "The remaining notes are on the crystal's structure and ground state.", "Nearly all the compounds of Fr from which the hull is built are copies of like elements' compounds, so a missing competing phase is likelier than usual.", "The gap in r²SCAN+U may be too narrow, but a U on Mo or W can also open a gap in a crystal that is really a metal.", "r²SCAN+U can choose the wrong magnetic order, or give one to a crystal that really has none."], "caution": "The crystal's structure or ground state is in some doubt; see the notes after the results.", "structure": {"cell": {"a": 7.737, "c": 19.25}, "sites": [["Fr", "6c", 0, 0, 0.369], ["Na", "3a", 0, 0, 0], ["Mo", "9d", 0.5, 0, 0.5], ["F", "18h", 0.1337, 0.8663, 0.1844], ["F", "18h", 0.1442, 0.8558, 0.9373]], "relaxed_in": "r²SCAN+U (U = 2.7 eV on Mo)", "starting_structure": "a guess, made by putting other elements into another crystal's structure, with its cell estimated from like compounds, by learned potentials and a fit to DFT's volumes"}, "values": {"sites": {"Fr": {"Vzz_1e21_V_per_m2": 2.47, "asymmetry": 0.0}, "Na": {"Vzz_1e21_V_per_m2": 0.53, "asymmetry": 0.0, "Vzz_axis": "along c", "isotope": "23Na", "quadrupole_coupling_size_MHz": 1.33, "highest_NQR_line_MHz": 0.667}, "Mo": {"Vzz_1e21_V_per_m2": -10.9, "asymmetry": 0.3, "isotope": "95Mo", "quadrupole_coupling_size_MHz": 5.82, "highest_NQR_line_MHz": 1.72}, "F1": {"Vzz_1e21_V_per_m2": 9.59, "asymmetry": 0.51}, "F2": {"Vzz_1e21_V_per_m2": 7.28, "asymmetry": 0.12}}}, "ground_state": {"method": "r²SCAN+U", "program": "dft", "energy_above_hull_meV_per_atom": 2, "magnetic_order": "ferromagnetic", "kind_of_order_is_decided_in_this_method": false}, "notes_on_the_results": {"notes": ["The remaining notes are on the crystal's structure and ground state.", "The magnetic order is undecided, since the lowest states are too close to rank with confidence."]}, "run_times": {"this_property": ["r²SCAN+U single point with electric field gradients (18 atoms, 128 k-points, spin-polarised): 24 s on 16 vCPUs (Intel Xeon)."]}}